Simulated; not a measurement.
{"formula": "AuSn4", "space_group": "Ccce", "property": "Mössbauer parameters", "of": {"nucleus": "119Sn"}, "method": {"name": "r²SCAN", "program": "dft", "known_error": "In our tests its isomer shifts missed 27 measured ones by 0.12 mm/s on average, and its splittings were typically a quarter off, and too large for tin(II)."}, "notes": ["The parameters are for atoms at rest. The splitting has the sign of eQVzz, for the excited nucleus's tabulated quadrupole moment Q of −132 mb (Stone, IAEA, INDC(NDS)-0833, 2021).", "The isomer shift is against CaSnO₃ or SnO₂, from the density at the nucleus by a straight line that is fitted to measured shifts. How well it ranks similar crystals hasn't been tested.", "Spin–orbit coupling is left out, which can move the gradients at and beside Au and Sn. In our tests it moved some heavy elements' by next to nothing, and Bi's in Bi₂Se₃ by over half.", "The remaining notes are on the crystal's structure and ground state.", "r²SCAN puts grey tin, the reference for Sn, about 0.1 eV per atom too far below white tin, the metal (against the real difference in Mehl et al., arXiv:2010.07168). So a metal's formation energy can be about 0.1 eV too high for each Sn atom, as our fit to measured intermetallics also finds, with a wide scatter. That changes its energy above the hull only where elemental Sn is a competing phase."], "values": {"sites": {"Sn": {"isomer_shift_mm_per_s": 2.65, "quadrupole_splitting_mm_per_s": -0.37, "Vzz_1e21_V_per_m2": 4.0, "asymmetry": 0.8, "Vzz_axis": "at 87° to its shortest bond (to Au)"}}}, "structure": {"origin_choice": 2, "cell": {"a": 6.574, "b": 11.859, "c": 6.538}, "sites": [["Au", "4a", 0, 0.25, 0.25], ["Sn", "16i", 0.1649, 0.1194, 0.5851]], "relaxed_in": "r²SCAN", "starting_structure": "a measured one from the Crystallography Open Database"}, "ground_state": {"method": "r²SCAN", "program": "dft", "energy_above_hull_meV_per_atom": 80, "magnetic_order": "none"}, "notes_on_the_results": {"notes": ["By Löwdin's projections, Sn's valence shell holds 1.64 s and 2.44 p electrons, of which the p orbital along the axis of Vzz holds 0.80 electrons, and the two across it 0.82 each on average. These counts move charge from anions to cations, so they compare only between sites with like neighbours, and to about 0.03 electron. So small an imbalance says little about the gradient. In a few test crystals an s electron was worth about +3.6 mm/s of shift, and a p electron −0.4.", "The remaining notes are on the crystal's structure and ground state.", "The crystal's relaxation began in space group Aea2 with 10 atoms in the primitive cell, and ended within 0.03 Å of the higher symmetry of space group Ccce."]}, "run_times": {"this_property": ["r²SCAN single point with electric field gradients, 2 runs (10 atoms): 8 s (720 k-points) and 16 s (1,600 k-points) on 16 vCPUs (AMD EPYC).", "r²SCAN single point (10 atoms, 360 k-points): 26 s on 4 vCPUs (AMD EPYC).", "Together these used 8.1 vCPU-minutes."]}}